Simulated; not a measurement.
{"formula": "HfGeO4", "space_group": "I4_1/a", "property": "the elastic constants, and the bulk, shear and Young's moduli", "method": {"name": "small strains, starting from the crystal as relaxed in r²SCAN+rVV10", "program": "our DFT code", "run_in": "r²SCAN+rVV10", "as_run": ["Our DFT code strained the relaxed crystal, in r²SCAN+rVV10."], "in_general": "The cell is strained slightly along each independent direction, its atoms are relaxed, and the elastic constants are read from the stresses, in the ground state's own method and magnetic order. The moduli are Hill's means for a dense polycrystal at 0 K. They say how a perfect crystal gives at first, and nothing of when it yields or breaks. Our DFT code, VASP or ABINIT gives the forces and stresses, and our own scripts fit the constants to them. Outside our DFT code they also relax the atoms, and they correct VASP's stress for its cutoff."}, "notes": ["Our DFT code strained the relaxed crystal, in r²SCAN+rVV10."], "structure": {"origin_choice": 2, "cell": {"a": 4.845, "c": 10.483}, "sites": [["Hf", "4a", 0, 0.25, 0.125], ["Ge", "4b", 0, 0.25, 0.625], ["O", "16f", 0.1726, 0.0181, 0.2929]], "relaxed_in": "r²SCAN+rVV10", "starting_structure": "a measured one from the Crystallography Open Database"}, "values": {"bulk_modulus_in_GPa": 244, "shear_modulus_in_GPa": 106, "Young's_modulus_in_GPa": 278}, "notes_on_the_results": {"notes": ["Elastic constants in GPa (atoms relaxed under strains of about 1%, x along a and y in the plane of a and b): C₁₁ = 450, C₁₂ = 186, C₁₃ = 148, C₃₃ = 355, C₄₄ = 87.2, C₆₆ = 113, C₁₆ = 26.3.", "A polycrystal, by Hill's mean: bulk modulus 244 GPa, shear modulus 106 GPa, Young's modulus 278 GPa, Poisson's ratio 0.31."]}, "run_times": {"this_calculation": ["Our DFT code, r²SCAN+rVV10 relaxation in a fixed cell for the elastic constants, 4 runs (12 atoms, 144 k-points): from 7 s (1 step) to 43 s (4 steps) on 4 vCPUs (Intel Xeon), summing to 1.8 min.", "Our DFT code, r²SCAN+rVV10 relaxation in a fixed cell for the elastic constants (12 atoms, 144 k-points, 5 steps): 4 s on one H100 GPU.", "Together these used 7.0 vCPU-minutes and 4 s of an H100."]}}